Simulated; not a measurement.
{"formula": "HfZrTiPd4P4", "space_group": "Pm", "property": "electric field gradients and quadrupole couplings", "method": {"name": "r²SCAN", "program": "dft", "known_error": "In our tests on 74 crystals, 83 quadrupole couplings of various elements lay typically 10% from the measured ones, and within 25% four times in five, though small ones can be far off."}, "notes": ["The gradients are for atoms at rest. Vzz is the tensor's principal value of largest size. A coupling is the size of eQVzz/h, for the isotope's tabulated quadrupole moment Q (Stone, IAEA, INDC(NDS)-0833, 2021). A site's number counts its element's sites in the structure's order.", "Spin–orbit coupling is left out, which can move the gradients at and beside Hf. In our tests it moved some heavy elements' by next to nothing, and Bi's in Bi₂Se₃ by over half."], "caution": "Some of these results are doubtful; see the notes after them.", "values": {"sites": {"Hf": {"Vzz_1e21_V_per_m2": 10.6, "asymmetry": 0.71, "isotope": "177Hf", "quadrupole_coupling_size_MHz": 862, "highest_NQR_line_MHz": 175}, "Zr": {"Vzz_1e21_V_per_m2": -2.83, "asymmetry": 0.32, "isotope": "91Zr", "quadrupole_coupling_size_MHz": 12.0, "highest_NQR_line_MHz": 3.54}, "Ti": {"Vzz_1e21_V_per_m2": -1.76, "asymmetry": 0.02, "Vzz_axis": "towards a neighbouring P", "isotope": "49Ti", "quadrupole_coupling_size_MHz": 10.5, "highest_NQR_line_MHz": 2.25}, "Pd1": {"Vzz_1e21_V_per_m2": null}, "Pd2": {"Vzz_1e21_V_per_m2": null}, "Pd3": {"Vzz_1e21_V_per_m2": null}, "Pd4": {"Vzz_1e21_V_per_m2": null}, "P1": {"Vzz_1e21_V_per_m2": 5.05, "asymmetry": 0.03}, "P2": {"Vzz_1e21_V_per_m2": 2.35, "asymmetry": 0.04}, "P3": {"Vzz_1e21_V_per_m2": 1.22, "asymmetry": 0.37}, "P4": {"Vzz_1e21_V_per_m2": 5.35, "asymmetry": 0.97}}}, "structure": {"cell": {"a": 6.38, "b": 3.756, "c": 7.437, "beta": 91.11}, "sites": [["Hf", "1a", 0, 0, 0], ["Zr", "1b", 0.0753, 0.5, 0.372], ["Ti", "1b", 0.575, 0.5, 0.5129], ["Pd", "1a", 0.3958, 0, 0.2465], ["Pd", "1a", 0.8929, 0, 0.6287], ["Pd", "1b", 0.1896, 0.5, 0.7491], ["Pd", "1b", 0.6817, 0.5, 0.1138], ["P", "1a", 0.3118, 0, 0.5639], ["P", "1a", 0.7799, 0, 0.3158], ["P", "1b", 0.2835, 0.5, 0.0623], ["P", "1b", 0.7652, 0.5, 0.803]], "relaxed_in": "r²SCAN", "starting_structure": "a calculated one from the Open Quantum Materials Database"}, "ground_state": {"method": "r²SCAN", "program": "dft", "energy_above_hull_meV_per_atom": 21, "magnetic_order": "none"}, "notes_on_the_results": {"notes": ["In 10²¹ V/m², Vzz comes out as +1.77 (asymmetry 0.66) at Pd1, +3.85 (asymmetry 0.35) at Pd2, −5.42 (asymmetry 0.07) at Pd3 and −4.2 (asymmetry 0.36) at Pd4. That isn't given as a value, since it's what is left of large parts that cancel, on which our codes have disagreed.", "At Hf, Zr, P1, P2, P3 and P4, a coarser mesh of k-points may change the gradient by up to a quarter, or by 0.04 × 10²¹ V/m² where it is small.", "Where the asymmetry is near 1, Vzz's sign and axis say little."]}, "run_times": {"this_property": ["r²SCAN single point with electric field gradients, 2 runs (11 atoms): 22 s (480 k-points) and 42 s (1,008 k-points) on 16 vCPUs (AMD EPYC)."]}}